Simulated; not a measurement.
{"formula": "Y2ScSb3", "space_group": "C2/m", "property": "Mössbauer parameters", "of": {"nucleus": "121Sb"}, "method": {"name": "r²SCAN+rVV10", "program": "dft", "known_error": "In our tests its isomer shifts missed 16 measured ones by 0.5 mm/s on average, and its quadrupole couplings missed 83 measured ones of various elements, three of them Sb's, by 10% in the median."}, "notes": ["The parameters are for atoms at rest. Velocities are for the γ ray of 37.13 keV. The coupling is eQVzz, for the ground level's tabulated quadrupole moment Q of −543 mb (Stone, IAEA, INDC(NDS)-0833, 2021). A site's number counts its element's sites in the structure's order.", "The isomer shift is against InSb, from the density at the nucleus by a straight line that is fitted to the measured shifts of 16 sites. In our tests that line put InSb itself at +0.47 mm/s, and not at zero. How well it ranks similar crystals hasn't been tested.", "Spin–orbit coupling is left out, which can move the gradients at and beside Sb. In our tests it moved some heavy elements' by next to nothing, and Bi's in Bi₂Se₃ by over half."], "values": {"sites": {"Sb1": {"isomer_shift_mm_per_s": 1.39, "quadrupole_coupling_mm_per_s": 1.45, "Vzz_1e21_V_per_m2": -3.3, "asymmetry": 0.16, "Vzz_axis": "towards a neighbouring Y"}, "Sb2": {"isomer_shift_mm_per_s": 1.4, "quadrupole_coupling_mm_per_s": 1.35, "Vzz_1e21_V_per_m2": -3.07, "asymmetry": 0.15, "Vzz_axis": "towards a neighbouring Y"}}, "mean_isomer_shift_mm_per_s": 1.39}, "structure": {"cell": {"a": 7.445, "b": 12.893, "c": 7.449, "beta": 109.48}, "sites": [["Y", "2a", 0, 0, 0], ["Y", "2d", 0, 0.5, 0.5], ["Y", "4g", 0, 0.3364, 0], ["Sc", "4h", 0, 0.1677, 0.5], ["Sb", "4i", 0.2375, 0, 0.738], ["Sb", "8j", 0.2488, 0.1707, 0.2589]], "relaxed_in": "r²SCAN+rVV10", "starting_structure": "a calculated one from the Alexandria database"}, "ground_state": {"method": "r²SCAN+rVV10", "program": "dft", "energy_above_hull_meV_per_atom": 13, "magnetic_order": "none"}, "notes_on_the_results": {"notes": ["By Löwdin's projections, Sb1's valence shell holds 1.55 s and 4.03 p electrons, of which the p orbital along the axis of Vzz holds 1.35 electrons, and the two across it 1.34 each on average; Sb2's valence shell holds 1.56 s and 4.03 p electrons, of which the p orbital along the axis of Vzz holds 1.35 electrons, and the two across it 1.34 each on average. These counts move charge from anions to cations, so they compare only between sites with like neighbours, and to about 0.03 electron. In our tests an imbalance of under 0.2 electron followed the gradient poorly. In a few test crystals an s electron was worth about −19 mm/s of shift, and a p electron +1."]}, "run_times": {"this_property": ["r²SCAN+rVV10 single point with electric field gradients, 2 runs (12 atoms): 18 s (256 k-points) and 24 s (576 k-points) on 16 vCPUs (AMD EPYC).", "r²SCAN+rVV10 single point (12 atoms, 256 k-points): 22 s on 16 vCPUs (AMD EPYC).", "Together these used 17 vCPU-minutes."]}}